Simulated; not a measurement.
{"formula": "MgSiP2", "space_group": "I-42d", "property": "relaxed structure and ground state", "method": {"name": "RPBE", "program": "dft", "in_general": "The crystal is relaxed with density functional theory in a plane-wave PAW code, using RPBE, a GGA functional, with spin. DFT starts from a learned potential's guess (PET-MAD or PET-OMat) where that lies near the starting structure, and from the starting structure too where the guess goes far. A few collinear magnetic orders are tried wherever a moment survives, and the relaxation keeps the starting symmetry unless such an order lowers it. All this is at 0 K, for perfectly ordered crystals, without zero-point energy, spin–orbit coupling, a Hubbard U or long-range dispersion forces."}, "structure": {"cell": {"a": 5.789, "c": 10.341}, "sites": [["Mg", "4a", 0, 0, 0], ["Si", "4b", 0, 0, 0.5], ["P", "8d", 0.293, 0.25, 0.125]], "relaxed_in": "RPBE", "starting_structure": "a calculated one from the Open Quantum Materials Database", "before_relaxation": {"space_group": "I-42d", "cell": {"a": 5.737, "c": 10.253}, "sites": [["Mg", "4a", 0, 0, 0], ["Si", "4b", 0, 0, 0.5], ["P", "8d", 0.2911, 0.25, 0.125]]}}, "values": {"volume_Å3_per_atom": 21.66, "density_g_per_cm3": 2.19, "formation_energy_eV_per_atom": -0.434, "band_gap_eV": 1.51, "least_direct_gap_eV": 1.51, "magnetic_order": "none"}, "notes_on_the_results": {"notes": ["Relaxed MgSiP₂: space group I-42d, 8 atoms in the primitive cell, 21.66 Å³ per atom, 2.19 g/cm³", "Neighbours: Mg has 4 P at 2.58 Å [MgP₄ tetrahedron, angles 105 to 120°]. Si has 4 P at 2.28 Å [SiP₄ tetrahedron]. P has 2 Si at 2.28 Å (117° apart) and 2 Mg at 2.58 Å. The shortest Mg–Mg distance is 3.88 Å, Mg–Si 3.88 Å and Si–Si 3.88 Å.", "Formation energy: −0.434 eV per atom, from hcp Mg (space group P6_3/mmc), Si (space group Fd-3m) and black P (space group Cmce; measured enthalpies start from red P or else from white P, which lies higher).", "Magnetism: no moments survive from a start with parallel spins.", "Band gap (RPBE): 1.51 eV, direct, at Γ."]}, "run_times": {"this_calculation": ["RPBE single point, 2 runs (8 atoms): 8 s (245 k-points) and 13 s (75 k-points, spin-polarised) on 4 vCPUs (Intel Xeon).", "RPBE relaxation (8 atoms, 75 k-points, 5 steps): 20 s on 4 vCPUs (Intel Xeon).", "RPBE single point with band energies, 2 runs (8 atoms, 75 k-points): 5 s (bands at 3 k-points) and 10 s (bands at 38 k-points) on 4 vCPUs (Intel Xeon).", "Together these used 3.7 vCPU-minutes."]}}